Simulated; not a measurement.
{"formula": "NpIr2P2", "space_group": "P4/nmm", "property": "plasma frequency and Fermi velocity", "method": {"name": "r²SCAN", "program": "The DFT code and BoltzTraP2 26.3.1", "known_error": "In our tests on 28 metals, its plasma frequencies missed the measured ones by 13% in the median and were mostly too high, most of all in the magnets Fe and FeSn, at 1.7 and 2.6 times the measured."}, "notes": ["BoltzTraP2 interpolated the bands from 1980 irreducible k-points. The sums over the Fermi surface are at 300 K, without spin–orbit coupling, averaged over magnetic domains. The plasma frequency is Drude's, unscreened. All electrons are taken to have one mean free path λ, which isn't calculated. Correlations that make electrons heavier are left out.", "In reality an actinide's 5f bands are much changed by spin–orbit coupling and by correlation, which are left out, so these figures are only a rough guide wherever those bands reach the Fermi level.", "These are the figures of the magnetic order that is given, and can change much with that order.", "The remaining notes are on the crystal's structure and ground state.", "A partly filled 5f shell has several states in r²SCAN, and a calculation can end in one that is up to 0.1 eV per atom above the lowest, with another gap and another ranking of the magnetic orders. In our tests, r²SCAN's volumes for metals with moments on uranium, plutonium or americium ran from 6% too small to 15% too large.", "The ground state's moments on neptunium are the spins alone, without the orbital moments that spin–orbit coupling brings. The real moments on neptunium, and their order, may be quite different, and in many such metals they vanish.", "DFT can miss strong correlation in the 5f bands of neptunium, so the real states at the Fermi level may be quite different.", "r²SCAN can give a metal moments that are too large, or that the real one lacks, and can choose the wrong order."], "structure": {"origin_choice": 2, "cell": {"a": 4.13, "c": 9.572}, "sites": [["Np", "2c", 0.25, 0.25, 0.2572], ["Ir", "2a", 0.75, 0.25, 0], ["Ir", "2c", 0.25, 0.25, 0.6137], ["P", "2b", 0.75, 0.25, 0.5], ["P", "2c", 0.25, 0.25, 0.8595]], "relaxed_in": "r²SCAN", "starting_structure": "a calculated one from the Alexandria database"}, "values": {"plasma_frequency_eV": 1.93, "rms_fermi_velocity_1e5_m_per_s": 2.81, "resistivity_times_mean_free_path_1e-16_ohm_m2": 41.1, "lowest_plasma_frequency_eV": 1.62, "highest_plasma_frequency_eV": 2.07, "resistivity_times_mean_free_path_along_best_axis_1e-16_ohm_m2": 35.7, "resistivity_times_mean_free_path_along_worst_axis_1e-16_ohm_m2": 59.3}, "ground_state": {"method": "r²SCAN", "program": "dft", "energy_above_hull_meV_per_atom": 0, "magnetic_order": "antiferromagnetic"}, "notes_on_the_results": {"notes": ["The plasma frequency is 2.07 eV in the ab plane and 1.62 along c, with a root mean square of 1.93. On their own k-mesh, these sums have 0.30 states per eV and atom at the Fermi level.", "The resistivity times λ is 35.7 × 10⁻¹⁶ Ω m² in the ab plane and 59.3 along c, with a harmonic mean of 41.1."]}, "run_times": {"this_property": ["r²SCAN single point with band energies, 14 runs (20 atoms, 280 k-points, spin-polarised): from 64 s (bands at 123 k-points) to 4.5 min (bands at 288 k-points) on 16 vCPUs, summing to 38 min.", "BoltzTraP2, band interpolation and Boltzmann transport, 5 runs (20 atoms, 20 bands): from 4 s (50 irreducible k-points) to 26 s (1,980 irreducible k-points) on 4 vCPUs (AMD EPYC), summing to 48 s.", "Together these used 10 vCPU-hours."]}}